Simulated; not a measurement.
{"formula": "Ti2Ru5SiB2", "space_group": "P4/mbm", "property": "orbital make-up of the electronic states", "method": {"name": "r²SCAN, with Löwdin's projections of the states", "program": "our DFT code", "known_error": "In our tests on 61 crystals, our DFT code and VASP agreed within 0.05 eV on a centre and 1 point on a share nine times in ten, but another choice of orbitals often changes a share by 10 to 60% of itself, and typically moves a centre by 0.1 eV, or by 0.3 for an early metal's d and 0.7 for a metal's p."}, "notes": ["Our DFT code projects the states on free atoms' orbitals, made orthogonal by Löwdin's method, and our own script averages over energy, so counts and shares are approximate.", "A shell's centre is the mean energy of the middle 80% of its filled states, over all its element's atoms, and its marks are the means around their 10% and 90% points. Its count includes its share of the bonds, so a formally empty shell has one too.", "Energies are from the Fermi level, and states are counted down to −12 eV, or −17 for Ti 3d, Si 3p and B 2p. A shell may have gaps between its marks, so its centre is a mean and needn't be a level. Weight in a distant band can pull a mark far out, and the centre too.", "Densities of states are of both spins, and are converged to about 5%, except beside narrow peaks and in dips. Those at the Fermi level are averaged over about 0.1 eV, so beside a steep edge they take in its tail.", "The rest of the states lies in shells that aren't named, such as most elements' outer s, or in no orbital, as between the atoms. Most metals' empty p shells aren't projected on, so their neighbours' counts and shares take in part of that weight."], "values": {"filled_shells": {"Ti 3d": {"electrons_per_atom": 2.7, "centre_eV": -2.15, "lower_mark_eV": -4.9, "upper_mark_eV": -0.5}, "Ru 4d": {"electrons_per_atom": 7.3, "centre_eV": -2.87, "lower_mark_eV": -5.8, "upper_mark_eV": -0.8}, "Si 3p": {"electrons_per_atom": 2.7, "centre_eV": -4.21, "lower_mark_eV": -6.9, "upper_mark_eV": -1.3}, "B 2p": {"electrons_per_atom": 2.4, "centre_eV": -4.32, "lower_mark_eV": -6.2, "upper_mark_eV": -1.5}}, "states_at_the_fermi_level_per_eV_per_atom": 0.44, "mean_states_per_eV_per_atom_in_ranges_from_the_fermi_level": {"−1.5 to 0 eV": 0.87, "−0.3 to 0 eV": 0.53, "0 to 0.3 eV": 0.36, "0 to 1.5 eV": 0.36}, "shares_at_the_fermi_level_percent": {"Ru 4d": 62, "Ti 3d": 21, "B 2p": 4, "Si 3p": 2, "the rest": 11}, "states_at_the_fermi_level_per_eV_per_atom_of_its_element": {"Ti 3d": 0.45, "Ru 4d": 0.54, "Si 3p": 0.11, "B 2p": 0.078}}, "structure": {"cell": {"a": 9.093, "c": 2.949}, "sites": [["Ti", "4g", 0.1747, 0.6747, 0], ["Ru", "2c", 0, 0.5, 0.5], ["Ru", "8j", 0.0715, 0.2093, 0.5], ["Si", "2a", 0, 0, 0], ["B", "4g", 0.3745, 0.8745, 0]], "relaxed_in": "r²SCAN", "starting_structure": "a calculated one from the Alexandria database"}, "ground_state": {"method": "r²SCAN", "program": "our DFT code", "energy_above_hull_meV_per_atom": 0, "magnetic_order": "none"}, "notes_on_the_results": {"notes": ["Within 1.5 eV of the Fermi level the density of states, per eV and atom and averaged over about 0.1 eV, is highest (1.15) at the upper end of that range. Within 1.5 eV of the Fermi level it is lowest (0.22) at +1.10 eV."]}, "run_times": {"this_property": ["Our DFT code, r²SCAN single point with density of states (20 atoms, 192 k-points, 1,408-point k-mesh for the density of states): 54 s on 16 vCPUs (AMD EPYC)."]}}